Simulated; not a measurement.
{"material": "amorphous SiO₂/largely crystalline HfO₂ with an oxide layer of 50% Ca and 50% Ga", "family": "dipole layers between amorphous silica and largely crystalline hafnia", "design": {"dopant": "Ca", "codopant": "Ga", "share": 50}, "added_cations_1e14_per_cm2": {"Ca": 3.63, "Ga": 3.63}, "method": "Learned potentials made this structure. NEP89 quenched the two films, and PET-MAD relaxed them, and then, with every mass set to 25 u, melted the middle of the stack at 5000 K, held it at 3200 K for 4.5 ps, cooled it to 1400 K in 9 ps and then to 100 K, and relaxed it. r²SCAN at 500 eV (PAW, Γ point, dipole correction) then relaxed it for up to 12 steps, towards 0.12 eV/Å. Atoms tagged 0 stayed where the potentials put them, and those tagged 2 moved as one body. The undoped stacks' and crystalline oxides' values were calculated beforehand in the DFT code, with the same PAW files. A threshold shift is the vacuum step of a blank, which is the same stack with a layer of HfO₂, less this stack's.", "check_against_measurements": "This method missed its check: for six elements, differences between mean shifts were 0.32 V off, where 0.25 was allowed and predicting no change gives 0.44. That supports a large change's direction, and not its size. The other quantities are unchecked. No measured shift was compared for Ca. No measured shift was compared for Ga.", "limits": "There is no silicon channel, gate metal or fixed charge, and the layer was put at the interface by hand. The potentials have no explicit long-range electrostatics. PET-MAD's energies favour large dipoles more than r²SCAN's do, so it probably exaggerates differences between layers. The slab's free faces can set its gap. The melt's height is fixed by an assumed volume for each oxide, which the added thickness mostly repeats.", "note": "This is one small glass. Its step scatters from glass to glass by 0.6 to 1.2 V, depending on the layer, so only the mean of many is a prediction. A state's shares are as the DFT code divides it among the atoms, and another division would give other shares.", "zero_of_the_shifts": "The blank only adds HfO₂ to HfO₂, which should shift nothing, yet its vacuum step lies 0.26 ± 0.05 V from that of the stack with no layer, for an unknown cause. So the zero of these shifts is unsure by about that much, and those from the blank were mostly more negative than the measured ones.", "threshold_shift_of_all_cells_V": {"mean": -0.454, "standard_error": 0.081, "cells": 127, "mean_from_the_stack_with_no_layer": -0.193}, "r2SCAN": {"vacuum_step_hafnia_less_silica_eV": -1.817, "slab_gap_eV": 4.027, "highest_filled_state_shares": {"O": 0.94, "Si": 0.04, "Hf": 0.0, "Ga": 0.0, "Ca": 0.01}, "lowest_empty_state_shares": {"O": 0.42, "Si": 0.0, "Hf": 0.57, "Ga": 0.01, "Ca": 0.01}, "threshold_shift_V": 0.355, "largest_force_left_eV_per_angstrom": 0.06, "dopants": {"Ca": {"effective_coordination_number": 4.47, "oxygen_bond_angstrom": 2.349, "share_of_its_oxygens_on_Si": 0.38, "share_of_its_oxygens_on_Hf": 0.69}, "Ga": {"effective_coordination_number": 3.97, "oxygen_bond_angstrom": 1.876, "share_of_its_oxygens_on_Si": 0.69, "share_of_its_oxygens_on_Hf": 0.38}}, "Si_O_Si_bridges": 40, "oxygens_on_one_Si": 16, "O_O_bonds": 0}, "structure_from_the_learned_potentials": {"cell_angstrom": [10.5, 10.5, 29.0], "elements": "O Si O O O O O O O O O O O Si Si Si O O Si Si O O O O Si Si O Si Si O Si O Si O O O O Si O Si Si O O O Si O O O O O Si O O O O O O O Si O Si O Si O O Si Si Si Si O O O Hf O O Hf Hf O O O O O O O O O O O O Hf O O O Hf O Hf O O O O O O Hf O Hf O O Hf Hf Hf O O Hf O O O Hf Hf O O O O Hf O Hf Hf O Hf O Hf O Hf O O Hf Hf O O O Hf O O O Hf Ga O Ga Ca Ca Ga Ca O O O Ca O O O Ga O O O", "tags": "011001110001000011001101111100011001001110000010100101100001111000110011111211222221112122211112112122211122112122221122112121221122211222111212111111111111111111", "positions_angstrom": [[9.02, 7.674, 6.224], [9.954, 7.64, 11.548], [3.533, 4.769, 11.909], [6.569, 7.898, 8.834], [5.704, 0.952, 7.876], [3.36, 8.276, 13.825], [6.025, 8.394, 14.52], [2.56, 1.594, 10.057], [7.184, 9.766, 6.286], [5.627, 4.313, 5.658], [6.888, 3.154, 7.543], [2.556, 0.162, 12.423], [9.786, 10.264, 6.184], [10.114, 6.482, 6.562], [3.222, 9.884, 6.504], [6.782, 3.162, 5.915], [9.587, 6.411, 12.545], [2.861, 7.664, 11.179], [4.653, 4.762, 6.924], [9.652, 3.538, 6.199], [5.566, 6.031, 10.472], [10.433, 2.039, 11.543], [3.261, 10.345, 8.056], [5.601, 2.782, 9.901], [5.011, 5.307, 11.813], [1.875, 7.801, 9.889], [1.749, 9.468, 9.885], [9.385, 5.256, 13.669], [9.175, 4.836, 8.821], [6.327, 1.685, 5.424], [5.993, 0.391, 6.352], [6.962, 10.046, 10.287], [2.707, 7.936, 15.4], [0.166, 2.249, 6.057], [3.303, 5.57, 6.499], [0.256, 4.826, 14.474], [5.41, 5.811, 7.89], [2.508, 6.942, 6.916], [1.099, 8.003, 15.356], [6.344, 2.683, 11.319], [7.749, 8.821, 9.554], [2.224, 7.022, 8.509], [3.272, 8.268, 6.424], [9.987, 6.098, 8.154], [8.67, 9.215, 6.715], [1.891, 0.118, 5.883], [8.583, 8.107, 10.769], [4.352, 3.371, 7.76], [7.918, 2.502, 11.006], [10.084, 5.055, 5.752], [0.534, 0.724, 6.586], [9.725, 4.297, 10.257], [1.067, 7.062, 6.205], [3.01, 6.337, 15.61], [6.035, 4.033, 12.154], [8.748, 9.251, 8.336], [8.274, 3.358, 5.343], [9.363, 3.619, 7.782], [5.638, 2.512, 8.349], [5.798, 1.291, 11.968], [6.416, 10.29, 11.792], [2.346, 4.794, 17.875], [9.325, 3.194, 11.387], [4.597, 10.316, 5.784], [0.81, 0.624, 8.216], [6.348, 6.304, 9.09], [2.725, 0.93, 13.877], [4.994, 8.061, 13.308], [2.168, 0.381, 9.106], [7.698, 5.417, 9.085], [0.449, 7.186, 10.356], [2.032, 2.362, 13.383], [8.249, 0.04, 19.54], [5.256, 9.173, 12.159], [3.975, 9.513, 19.749], [2.128, 0.75, 23.224], [1.9, 9.467, 19.406], [9.981, 3.749, 17.694], [3.876, 7.149, 23.656], [3.876, 9.956, 23.597], [7.375, 9.958, 23.605], [7.378, 1.899, 23.655], [3.877, 4.706, 23.602], [7.48, 3.412, 20.0], [9.896, 7.235, 17.346], [8.837, 9.401, 18.042], [9.117, 4.753, 21.648], [9.41, 0.16, 15.32], [9.126, 7.474, 21.841], [9.126, 0.752, 23.227], [5.625, 10.001, 21.643], [6.736, 1.207, 15.592], [0.567, 3.549, 20.056], [4.503, 0.971, 19.418], [8.161, 5.638, 14.666], [2.127, 6.0, 23.229], [4.527, 5.805, 18.956], [2.474, 7.523, 18.987], [9.116, 10.001, 21.643], [6.45, 0.765, 19.105], [7.375, 4.708, 23.61], [5.626, 4.752, 21.648], [5.628, 0.751, 23.228], [5.488, 3.597, 17.574], [5.728, 4.295, 19.459], [1.545, 1.981, 16.665], [3.877, 1.897, 23.655], [0.378, 3.337, 22.129], [7.579, 10.104, 14.802], [10.107, 8.991, 16.377], [2.124, 4.748, 21.646], [4.161, 3.815, 15.372], [3.879, 8.586, 22.126], [2.128, 2.222, 21.837], [5.627, 7.474, 21.843], [2.124, 9.997, 21.642], [2.061, 5.704, 19.593], [9.205, 4.403, 19.418], [0.375, 9.956, 23.594], [0.378, 7.149, 23.655], [2.319, 1.014, 19.27], [0.178, 8.712, 20.061], [0.378, 8.586, 22.125], [8.267, 8.35, 15.576], [7.377, 3.342, 22.132], [9.121, 7.545, 19.15], [7.378, 7.15, 23.657], [3.878, 3.337, 22.128], [1.121, 9.843, 17.572], [5.094, 2.126, 16.043], [0.379, 1.897, 23.654], [9.126, 6.003, 23.232], [5.629, 2.224, 21.843], [7.545, 8.631, 20.037], [4.22, 5.168, 16.838], [5.628, 6.002, 23.233], [9.127, 2.225, 21.841], [0.376, 4.707, 23.6], [0.091, 6.03, 19.572], [0.802, 2.243, 18.506], [4.238, 3.026, 19.97], [2.127, 7.471, 21.839], [9.745, 1.244, 19.071], [7.376, 8.591, 22.129], [2.084, 8.86, 12.326], [3.432, 8.928, 16.456], [1.689, 1.769, 11.6], [0.05, 2.121, 14.949], [2.597, 4.629, 13.813], [7.076, 6.934, 15.356], [4.847, 7.99, 18.28], [5.754, 6.479, 16.557], [4.137, 1.1, 14.58], [4.152, 0.942, 17.398], [0.558, 5.558, 16.561], [9.084, 3.852, 12.863], [7.906, 5.9, 19.061], [5.224, 6.497, 12.978], [2.478, 0.261, 16.616], [1.744, 0.147, 14.881], [7.612, 10.18, 12.868], [0.269, 8.74, 12.436]]}, "structure_after_r2SCAN": {"cell_angstrom": [10.5, 10.5, 29.0], "elements": "O Si O O O O O O O O O O O Si Si Si O O Si Si O O O O Si Si O Si Si O Si O Si O O O O Si O Si Si O O O Si O O O O O Si O O O O O O O Si O Si O Si O O Si Si Si Si O O O Hf O O Hf Hf O O O O O O O O O O O O Hf O O O Hf O Hf O O O O O O Hf O Hf O O Hf Hf Hf O O Hf O O O Hf Hf O O O O Hf O Hf Hf O Hf O Hf O Hf O O Hf Hf O O O Hf O O O Hf Ga O Ga Ca Ca Ga Ca O O O Ca O O O Ga O O O", "tags": "011001110001000011001101111100011001001110000010100101100001111000110011111211222221112122211112112122211122112122221122112121221122211222111212111111111111111111", "positions_angstrom": [[9.02, 7.674, 6.224], [10.001, 7.738, 11.554], [3.568, 4.792, 11.887], [6.569, 7.898, 8.834], [5.704, 0.952, 7.876], [3.47, 8.337, 13.826], [6.148, 8.427, 14.494], [2.551, 1.636, 10.008], [7.184, 9.766, 6.286], [5.627, 4.313, 5.658], [6.888, 3.154, 7.543], [2.706, 0.239, 12.371], [9.786, 10.264, 6.184], [10.114, 6.482, 6.562], [3.222, 9.884, 6.504], [6.782, 3.162, 5.915], [9.648, 6.562, 12.615], [2.902, 7.686, 11.183], [4.653, 4.762, 6.924], [9.652, 3.538, 6.199], [5.592, 6.056, 10.483], [10.541, 2.208, 11.736], [3.261, 10.345, 8.056], [5.673, 2.8, 9.898], [5.047, 5.325, 11.815], [1.907, 7.804, 9.897], [1.781, 9.48, 9.903], [9.481, 5.371, 13.703], [9.175, 4.836, 8.821], [6.327, 1.685, 5.424], [5.993, 0.391, 6.352], [6.989, 10.071, 10.26], [2.845, 8.029, 15.405], [0.166, 2.249, 6.057], [3.303, 5.57, 6.499], [0.372, 4.91, 14.452], [5.41, 5.811, 7.89], [2.508, 6.942, 6.916], [1.239, 8.127, 15.351], [6.4, 2.7, 11.325], [7.755, 8.823, 9.549], [2.224, 7.022, 8.509], [3.272, 8.268, 6.424], [9.987, 6.098, 8.154], [8.67, 9.215, 6.715], [1.891, 0.118, 5.883], [8.609, 8.137, 10.77], [4.352, 3.371, 7.76], [7.991, 2.52, 11.09], [10.084, 5.055, 5.752], [0.534, 0.724, 6.586], [9.75, 4.321, 10.257], [1.067, 7.062, 6.205], [3.139, 6.434, 15.668], [6.067, 4.05, 12.152], [8.748, 9.251, 8.336], [8.274, 3.358, 5.343], [9.363, 3.619, 7.782], [5.638, 2.512, 8.349], [5.848, 1.303, 11.953], [6.479, 10.31, 11.776], [2.517, 4.859, 17.901], [9.368, 3.285, 11.449], [4.597, 10.316, 5.784], [0.81, 0.624, 8.216], [6.348, 6.304, 9.09], [2.965, 1.023, 13.805], [5.086, 8.084, 13.308], [2.168, 0.381, 9.106], [7.698, 5.417, 9.085], [0.476, 7.211, 10.375], [2.264, 2.46, 13.34], [8.444, 0.152, 19.563], [5.34, 9.178, 12.142], [4.211, 9.681, 19.683], [2.409, 0.813, 23.257], [2.128, 9.577, 19.397], [10.166, 3.872, 17.741], [4.158, 7.212, 23.689], [4.158, 10.018, 23.63], [7.657, 10.02, 23.637], [7.66, 1.962, 23.688], [4.159, 4.769, 23.635], [7.728, 3.478, 20.031], [10.062, 7.308, 17.361], [9.099, 9.518, 18.105], [9.399, 4.816, 21.681], [9.586, 0.189, 15.24], [9.407, 7.537, 21.874], [9.408, 0.815, 23.26], [5.907, 10.064, 21.676], [6.956, 1.314, 15.559], [0.83, 3.642, 20.078], [4.688, 1.122, 19.295], [8.307, 5.753, 14.759], [2.409, 6.063, 23.262], [4.708, 5.857, 18.993], [2.712, 7.614, 19.03], [9.398, 10.064, 21.676], [6.642, 0.832, 19.056], [7.656, 4.771, 23.643], [5.908, 4.815, 21.68], [5.91, 0.814, 23.261], [5.679, 3.665, 17.584], [5.996, 4.402, 19.463], [1.658, 2.067, 16.623], [4.158, 1.96, 23.687], [0.659, 3.4, 22.162], [7.728, 10.182, 14.771], [10.246, 9.078, 16.406], [2.406, 4.811, 21.679], [4.329, 3.934, 15.364], [4.16, 8.649, 22.159], [2.409, 2.285, 21.87], [5.909, 7.536, 21.876], [2.406, 10.06, 21.674], [2.295, 5.773, 19.63], [9.441, 4.5, 19.483], [0.656, 10.019, 23.627], [0.659, 7.212, 23.687], [2.516, 1.137, 19.238], [0.446, 8.795, 20.091], [0.659, 8.648, 22.158], [8.334, 8.478, 15.702], [7.659, 3.405, 22.164], [9.368, 7.639, 19.196], [7.66, 7.213, 23.69], [4.159, 3.4, 22.161], [1.305, 9.936, 17.566], [5.306, 2.25, 15.971], [0.66, 1.96, 23.686], [9.407, 6.066, 23.265], [5.911, 2.287, 21.876], [7.814, 8.729, 20.077], [4.369, 5.232, 16.87], [5.91, 6.064, 23.265], [9.409, 2.288, 21.873], [0.657, 4.77, 23.633], [0.331, 6.136, 19.618], [0.983, 2.356, 18.488], [4.52, 3.117, 19.999], [2.408, 7.534, 21.872], [9.948, 1.362, 19.112], [7.658, 8.654, 22.162], [2.167, 8.958, 12.28], [3.587, 9.028, 16.443], [1.796, 1.892, 11.592], [0.251, 2.113, 14.821], [2.713, 4.742, 13.832], [7.192, 7.041, 15.404], [4.975, 8.069, 18.275], [5.882, 6.561, 16.603], [4.384, 1.223, 14.485], [4.312, 1.091, 17.289], [0.698, 5.619, 16.574], [9.078, 4.018, 12.873], [8.125, 5.988, 19.145], [5.261, 6.509, 12.989], [2.629, 0.368, 16.577], [1.977, 0.27, 14.825], [7.694, 10.208, 12.834], [0.342, 8.87, 12.383]]}, "run_times": ["melt and quench of 2 cells with the learned potential PET-MAD, 64 runs (162 atoms): 1,924 to 5,153 s each on 4 vCPUs (AMD EPYC, Intel Xeon).", "r²SCAN relaxation, 127 runs (162 atoms): 104 to 951 s each on 16 vCPUs (AMD EPYC, Intel Xeon).", "HSE06 single point, 4 runs (162 atoms): 453 to 1,264 s each on 16 vCPUs (AMD EPYC, Intel Xeon)."]}